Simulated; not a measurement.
{"formula": "C12H10N2NiO4", "space_group": "C2/c", "property": "orbital make-up of the electronic states", "method": {"name": "r²SCAN+rVV10, with Löwdin's projections of the states", "program": "our DFT code", "known_error": "In our tests on 61 crystals, our DFT code and VASP agreed within 0.05 eV on a centre and 1 point on a share nine times in ten, but another choice of orbitals often changes a share by 10 to 60% of itself, and typically moves a centre by 0.1 eV, or by 0.3 for an early metal's d and 0.7 for a metal's p."}, "notes": ["Our DFT code projects the states on free atoms' orbitals, made orthogonal by Löwdin's method, and our own script averages over energy, so counts and shares are approximate.", "A shell's centre is the mean energy of the middle 80% of its filled states, over all its element's atoms, and its marks are the means around their 10% and 90% points. Its count includes its share of the bonds, so a formally empty shell has one too.", "Energies are from the valence-band top, and states are counted down to −12 eV. A shell may have gaps between its marks, so its centre is a mean and needn't be a level. Weight in a distant band can pull a mark far out, and the centre too.", "The shares of the highest filled and the lowest empty state are means over any states that are degenerate with them. Those within 0.3 eV can differ, since a flatter band nearby can outweigh that state.", "The rest of the states lies in shells that aren't named, such as most elements' outer s, or in no orbital, as between the atoms. Most metals' empty p shells aren't projected on, so their neighbours' counts and shares take in part of that weight.", "The remaining notes are on the crystal's structure and ground state.", "Without a U, the gap in r²SCAN+rVV10 of a compound with moments on an open d shell can be several times too narrow.", "r²SCAN+rVV10 can choose the wrong magnetic order, or give one to a crystal that really has none."], "caution": "Some of these results are doubtful; see the notes after them.", "structure": {"cell": {"a": 14.065, "b": 10.445, "c": 8.633, "beta": 89.71}, "sites": [["N", "8f", 0.0907, 0.22, 0.155], ["H", "8f", -0.0071, 0.1702, 0.9893], ["H", "8f", 0.1003, 0.015, 0.8556], ["H", "8f", 0.1971, 0.2614, 0.31], ["H", "8f", 0.1869, 0.3935, 0.8056], ["H", "8f", 0.2354, 0.5178, 0.0394], ["Ni", "4e", 0, 0.3517, 0.25], ["C", "8f", 0.0445, 0.4642, 0.5301], ["C", "8f", 0.0644, 0.1526, 0.0302], ["C", "8f", 0.1246, 0.0666, 0.9568], ["C", "8f", 0.1791, 0.2039, 0.2097], ["C", "8f", 0.2155, 0.0484, 0.0151], ["C", "8f", 0.2432, 0.1187, 0.1439], ["O", "8f", 0.0751, 0.3721, 0.4504], ["O", "8f", 0.0802, 0.4965, 0.1538]], "relaxed_in": "r²SCAN+rVV10", "starting_structure": "a measured one from the Crystallography Open Database"}, "values": {"filled_shells": {"N 2p": {"electrons_per_atom": 3.6, "centre_eV": -5.43, "lower_mark_eV": -10.8, "upper_mark_eV": -2.4}, "H 1s": {"electrons_per_atom": 0.7, "centre_eV": -6.78, "lower_mark_eV": -11.0, "upper_mark_eV": -3.9}, "Ni 3d": {"electrons_per_atom": 8.3, "centre_eV": -1.42, "lower_mark_eV": -4.3, "upper_mark_eV": -0.3}, "C 2p": {"electrons_per_atom": 2.7, "centre_eV": -5.93, "lower_mark_eV": -10.9, "upper_mark_eV": -2.3}, "O 2p": {"electrons_per_atom": 4.7, "centre_eV": -4.36, "lower_mark_eV": -8.1, "upper_mark_eV": -1.4}}, "shares_within_0.3_eV_of_the_valence_band_top_percent": {"Ni 3d": 43, "O 2p": 34, "N 2p": 12, "C 2p": 4, "H 1s": 1, "the rest": 6}, "shares_within_0.3_eV_of_the_conduction_band_bottom_percent": {"C 2p": 65, "N 2p": 19, "O 2p": 9, "Ni 3d": 1, "the rest": 5}, "shares_of_the_highest_filled_state_percent": {"Ni 3d": 40, "O 2p": 29, "N 2p": 17, "C 2p": 5, "H 1s": 2, "the rest": 8}, "shares_of_the_lowest_empty_state_percent": {"C 2p": 64, "O 2p": 26, "N 2p": 3, "H 1s": 1, "the rest": 7}}, "ground_state": {"method": "r²SCAN+rVV10", "program": "our DFT code", "energy_above_hull_meV_per_atom": 190, "magnetic_order": "antiferromagnetic"}, "notes_on_the_results": {"notes": ["What a shell has below the lowest energy that is counted, as in the 2s bands of N, O and F, is left out, so its count can be short. That limit may run through a band here, so the marks and centres of N 2p, H 1s and C 2p may depend on it.", "The remaining notes are on the crystal's structure and ground state.", "Its volume ends 6% smaller than in the measured structure from which it began. The calculation leaves out thermal and zero-point expansion."]}, "run_times": {"this_property": ["Our DFT code, r²SCAN+rVV10 single point with density of states (58 atoms, 3×3×3 k-mesh, 7×7×7 k-mesh for the density of states, spin-polarised): 6.3 min on 16 vCPUs (AMD EPYC)."]}}